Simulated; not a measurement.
{"formula": "Rb3Li2PdF9", "space_group": "P-3m1", "property": "effective masses", "method": {"name": "r²SCAN without spin–orbit coupling or phonons, as the bare bands' conductivity masses, averaged over each edge's carriers at 300 K", "program": "The DFT code and BoltzTraP2 26.3.1"}, "notes": ["A carrier's mass is the harmonic mean over directions.", "The distance to the next band is the least at one k-point, among the states within 0.1 eV of the edge.", "Values are capped at 50 mₑ. A heavier mass is only rough, and the interpolation's noise can make it far too light.", "The remaining notes are on the crystal's structure and ground state.", "In our tests on compounds of Rh, Ir, Pd, Pt or Au with oxygen or a halogen, the gap in r²SCAN was typically 30 to 50% narrower than HSE06's, which may itself be too wide."], "caution": "Some of these results are doubtful; see the notes after them.", "structure": {"cell": {"a": 5.893, "c": 7.471}, "sites": [["Rb", "1a", 0, 0, 0], ["Rb", "2d", "1/3", "2/3", 0.315], ["Li", "2d", "1/3", "2/3", 0.9108], ["Pd", "1b", 0, 0, 0.5], ["F", "3e", 0.5, 0, 0], ["F", "6i", 0.154, 0.846, 0.6476]], "relaxed_in": "r²SCAN", "starting_structure": "a calculated one from the Alexandria database"}, "values": {"electron_mass_mₑ": 6.0, "electron_masses_by_direction_mₑ": {"in the ab plane": 4.2, "along c": 37}, "electron_density_of_states_mass_mₑ": 11, "effective_density_of_conduction_states_at_300_K_per_cm3": 8.6e+20, "conduction_bottom_at": "L", "distance_to_the_next_conduction_band_eV": 0.03, "hole_mass_mₑ": 5.5, "hole_masses_by_direction_mₑ": {"in the ab plane": 3.7, "along c": "over 50"}, "hole_density_of_states_mass_mₑ": 8.2, "effective_density_of_valence_states_at_300_K_per_cm3": 5.9e+20, "valence_top_at": "A", "distance_to_the_next_valence_band_eV": 0.01}, "ground_state": {"method": "r²SCAN", "program": "dft", "energy_above_hull_meV_per_atom": 18, "magnetic_order": "none"}, "notes_on_the_results": {"notes": ["Holes, whose edge lies at A: 3.67 mₑ in the ab plane and over 1800 along c, with a harmonic mean of 5.50. Their density-of-states mass, with all bands and valleys, is 8.18 mₑ. At the edge's own wavevector, the next band lies 0.06 eV lower. Among the states within 0.1 eV of the edge, that vertical distance falls to about 0.01 eV."], "on_the_method": {"known_error": "We have no test on bands as narrow as its electrons' and holes', whose masses depend strongly on the functional, and whose real carriers often hop as small polarons."}}, "run_times": {"this_property": ["r²SCAN single point with band energies, 2 runs (15 atoms, 48 k-points): 8 s (bands at 1 k-point) and 14 s (bands at 38 k-points) on 4 vCPUs (Intel Xeon).", "r²SCAN single point with band energies, 4 runs (15 atoms, 48 k-points): from 10 s (bands at 112 k-points) to 17 s (bands at 320 k-points) on 16 vCPUs (Intel Xeon), summing to 56 s.", "BoltzTraP2, band interpolation and Boltzmann transport (15 atoms, 7 bands, 341 irreducible k-points): 7 s on 4 vCPUs (AMD EPYC).", "Together these used 17 vCPU-minutes."]}}